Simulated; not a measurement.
{"formula": "C11H12ClN3S2", "space_group": "P-1", "property": "band gap under pressure", "method": {"name": "r²SCAN+rVV10, from cells of slightly less and more volume with the shape and atoms relaxed, at 0 K", "program": "dft", "known_error": "In our tests of r²SCAN on nine mostly stiff crystals without moments, the gap's dE/d ln V was on average 1.0 eV from the measured one and its dE/dP 7 meV per GPa, though a soft crystal's error per GPa can be many times that."}, "notes": ["Its molecules, chains or layers are only weakly bound to one another, so the modulus, and any slope per GPa, is rough.", "The remaining notes are on the crystal's structure and ground state.", "In a crystal of molecules, the gap in r²SCAN+rVV10 was typically 35 to 45% narrower than by G₀W₀ in our tests."], "caution": "Some of these results are doubtful; see the notes after them.", "structure": {"cell": {"a": 8.544, "b": 8.912, "c": 9.906, "alpha": 63.76, "beta": 76.47, "gamma": 65.81}, "sites": [["C", "2i", 0.0332, 0.1643, 0.289], ["C", "2i", 0.0453, 0.1976, 0.4197], ["C", "2i", 0.0764, 0.6839, 0.4005], ["C", "2i", 0.1865, 0.1543, 0.4875], ["C", "2i", 0.2044, 0.548, 0.2151], ["C", "2i", 0.3287, 0.4009, 0.9601], ["C", "2i", 0.354, 0.8787, 0.9842], ["C", "2i", 0.4046, 0.3128, 0.8624], ["C", "2i", 0.413, 0.3479, 0.0873], ["C", "2i", 0.4276, 0.7921, 0.886], ["C", "2i", 0.4382, 0.8267, 0.1106], ["H", "2i", 0.0314, 0.281, 0.1845], ["H", "2i", 0.0839, 0.8627, 0.6998], ["H", "2i", 0.1447, 0.051, 0.2798], ["H", "2i", 0.2254, 0.687, 0.5372], ["H", "2i", 0.2068, 0.5094, 0.9377], ["H", "2i", 0.2308, 0.9871, 0.9617], ["H", "2i", 0.3173, 0.0784, 0.463], ["H", "2i", 0.3237, 0.5211, 0.3884], ["H", "2i", 0.34, 0.3541, 0.7631], ["H", "2i", 0.3623, 0.8303, 0.7878], ["H", "2i", 0.3839, 0.894, 0.1879], ["H", "2i", 0.4427, 0.3777, 0.2711], ["N", "2i", 0.1019, 0.7104, 0.5151], ["N", "2i", 0.2102, 0.5883, 0.334], ["N", "2i", 0.3554, 0.4287, 0.1918], ["S", "2i", 0.0255, 0.6399, 0.1253], ["S", "2i", 0.1374, 0.2251, 0.635], ["Cl", "2i", 0.455, 0.7202, 0.5138]], "relaxed_in": "r²SCAN+rVV10", "starting_structure": "a measured one from the Crystallography Open Database"}, "values": {"gap_slope_with_pressure_meV_per_GPa": -85.5, "gap_slope_with_log_volume_eV": 0.98, "least_direct_gap_slope_with_log_volume_eV": 0.77, "hydrostatic_bulk_modulus_GPa": 11.5}, "ground_state": {"method": "r²SCAN+rVV10", "program": "dft", "energy_above_hull_meV_per_atom": 197, "band_gap_eV": 2.67, "magnetic_order": "none"}, "notes_on_the_results": {"notes": ["With 2% less and more volume (steps of 0.02 in ln V), and the shape and atoms relaxed, the pressure changes by +0.25 and −0.21 GPa, which is a bulk modulus of 11.5 GPa. Each 1% of volume changes a by 0.24%, b by 0.53% and c by 0.26%, and the angles too.", "The r²SCAN+rVV10 gap changes by −19 meV when squeezed and by +20 meV when stretched, so dE/d ln V is 0.98 eV and dE/dP is −85.5 meV per GPa.", "The least direct gap changes by −15 meV when squeezed and by +16 meV when stretched, so its dE/d ln V is 0.77 eV and its dE/dP is −66.5 meV per GPa.", "A slope of under 1 eV in the volume is within the method's error, so even its sign is unsure.", "The remaining notes are on the crystal's structure and ground state.", "Its volume ends 6% smaller than in the measured structure from which it began. The calculation leaves out thermal and zero-point expansion."]}, "run_times": {"this_property": ["r²SCAN+rVV10 relaxation in a fixed cell, 11 runs (58 atoms, 80 k-points): from 49 s (1 step) to 5.3 min (10 steps) on 16 vCPUs, summing to 24 min.", "r²SCAN+rVV10 single point with band energies, 3 runs (58 atoms, 18 k-points, bands at 68 k-points): 32 to 37 s each on 16 vCPUs (Intel Xeon), summing to 1.7 min.", "Together these used 6.8 vCPU-hours."]}}